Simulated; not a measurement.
{"formula": "RbSm2CuS4", "space_group": "Cmcm", "property": "elastic stiffness", "method": {"name": "r²SCAN, from the stresses under strains of about 1% with the atoms relaxed, at 0 K", "program": "our DFT code", "known_error": "In our tests of r²SCAN on semiconductors and insulators without moments, the bulk modulus was typically 6% from the measured one (167 crystals), and the shear modulus 4%, mostly too high (57)."}, "notes": ["The constants are the independent ones, in Voigt's notation, with x along a and y in the plane of a and b.", "The first three moduli are a polycrystal's, as Hill's means of Reuss's and Voigt's bounds, and they give the sound speeds and the Debye temperature. The hydrostatic bulk modulus is a single crystal's, in the limit of zero pressure. The minimum conductivity is Cahill's estimate of what vibrations alone would carry in the same solid fully disordered, at high temperature, and isn't the crystal's.", "An elastically stable crystal can still have unstable vibrations.", "With 4f held in the core, any softening from those electrons' order or their response to a strain is left out. In our tests on 19 such crystals of trivalent lanthanides, eight of them elements, the bulk modulus was typically 4% from the measured one.", "The remaining notes are on the crystal's structure and ground state.", "Sm is calculated as trivalent, with its 4f electrons held in the core, so their moment and levels are left out. Its PAW file is pslibrary's, regenerated with an added f projector that was set by agreement with VASP.", "Sm's empty 4f level may really lie below the conduction band, and narrow the gap.", "r²SCAN puts Cu's and Ag's filled d levels too high, so such a compound's gap is typically 0.6 to 1.1 eV too narrow, and can close."], "structure": {"cell": {"a": 4.04, "b": 13.947, "c": 13.92}, "sites": [["Rb", "4c", 0, 0.1059, 0.25], ["Sm", "8f", 0, 0.3654, 0.0615], ["Cu", "4c", 0, 0.8346, 0.25], ["S", "4a", 0, 0, 0], ["S", "4c", 0, 0.4236, 0.25], ["S", "8f", 0, 0.2605, 0.6118]], "relaxed_in": "r²SCAN", "starting_structure": "a measured one from the Crystallography Open Database"}, "values": {"bulk_modulus_GPa": 55.4, "shear_modulus_GPa": 32.0, "young_modulus_GPa": 80.6, "poisson_ratio": 0.26, "elastically_stable": true, "elastic_constants_GPa": {"C11": 114, "C12": 35.2, "C13": 25.1, "C22": 83.4, "C23": 39.9, "C33": 102, "C44": 25.5, "C55": 30.5, "C66": 42.2}, "density_g_per_cm3": 4.89, "hydrostatic_bulk_modulus_GPa": 55.3, "bulk_modulus_bounds_GPa": [55.3, 55.5], "shear_modulus_bounds_GPa": [31.2, 32.9], "universal_anisotropy_index": 0.29, "bulk_over_shear_modulus": 1.73, "young_moduli_along_x_y_z_GPa": [98.2, 61.8, 82.4], "linear_compressibilities_along_x_y_z_per_TPa": [5.36, 6.98, 5.74], "longitudinal_sound_speed_km_per_s": 4.48, "transverse_sound_speed_km_per_s": 2.56, "mean_sound_speed_km_per_s": 2.84, "debye_temperature_K": 291, "minimum_lattice_thermal_conductivity_W_per_m_K": 0.63}, "ground_state": {"method": "r²SCAN", "program": "our DFT code", "energy_above_hull_meV_per_atom": 0, "magnetic_order_without_4f_moments": "none"}, "run_times": {"this_property": ["Our DFT code, r²SCAN relaxation in a fixed cell for the elastic constants, 7 runs (16 atoms, 80 k-points): from 17 s (3 steps) to 32 s (5 steps) on 16 vCPUs (AMD EPYC), summing to 2.9 min."]}}